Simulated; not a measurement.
{"formula": "CuFe2InSe4", "space_group": "I-42m", "property": "dielectric response", "method": {"name": "r²SCAN+U (U = 2.5 eV on Fe) finite displacements for the vibrations and the Born charges, by forces and Berry phases, and PBEsol+U (U = 3.5 eV on Fe) perturbation theory for the electronic permittivity, at 0 K, in its magnetic order", "program": "dft", "known_error": "In our tests on magnetic insulators, nearly all with a U, PBEsol's electronic permittivity on its own structures was typically 17% above the measured one (17 crystals, whose mean errors ran from 5 to 40%), and in CrN, where it stood in as it does here, both permittivities were about 35% above those of one measured film."}, "notes": ["The indices and the reflectance, at normal incidence, hold well below the gap and above the vibrations, and the polarisability is by Clausius and Mossotti's relation. A single permittivity is a mean over directions, and the single index and the reflectance follow from the mean electronic permittivity. The principal indices are listed lowest first, and the birefringence is their spread.", "Tensors have x along a and y in the plane of a and b, and a Born tensor is that of the atom at its site's listed position, with a row for each direction of the field.", "The listed frequencies are harmonic, at Γ and transverse, with each degenerate set given once. Stability away from Γ wasn't calculated.", "The static permittivity is for a cell that keeps its shape, so it leaves out any part from a piezoelectric strain.", "The remaining notes are on the crystal's structure and ground state.", "r²SCAN's large moments can open a gap in a chalcogenide or pnictide of Fe, Co or Ni that is really a metal, as FeSe is, though a real gap may also be over twice as wide.", "r²SCAN can choose the wrong magnetic order, or give one to a crystal that really has none."], "caution": "Some of these results are doubtful; see the notes after them.", "structure": {"cell": {"a": 5.681, "c": 11.637}, "sites": [["Cu", "2a", 0, 0, 0], ["Fe", "4d", 0, 0.5, 0.25], ["In", "2b", 0, 0, 0.5], ["Se", "8i", 0.2344, 0.2344, 0.1293]], "relaxed_in": "r²SCAN", "starting_structure": "a calculated one from the Materials Project"}, "values": {"static_permittivity": 12.2, "electronic_permittivity": 9.65, "ionic_permittivity": 2.55, "refractive_index": 3.11, "principal_refractive_indices": [3.022, 3.148, 3.148], "birefringence": 0.126, "reflectance_below_the_gap": 0.263, "electronic_polarisability_Å3_per_formula_unit": 34.3, "static_permittivity_tensor": [[12.6, 0, 0], [0, 12.6, 0], [0, 0, 11.5]], "electronic_permittivity_tensor": [[9.91, 0, 0], [0, 9.91, 0], [0, 0, 9.13]], "born_charges_e": [{"site": "Cu", "mean": 0.81, "tensor": [[0.75, 0, 0], [0, 0.75, 0], [0, 0, 0.92]]}, {"site": "Fe", "mean": 2.03, "tensor": [[2.2, -0.19, 0], [0.19, 2.2, 0], [0, 0, 1.7]]}, {"site": "In", "mean": 2.71, "tensor": [[2.64, 0, 0], [0, 2.64, 0], [0, 0, 2.84]]}, {"site": "Se", "mean": -1.9, "tensor": [[-1.95, 0.15, 0.37], [0.15, -1.95, 0.37], [0.18, 0.18, -1.79]]}], "infrared_active_frequencies_cm-1": [59, 71, 75, 158, 166, 203, 213, 213, 216, 223], "permittivity_that_each_adds": [0.02, 0.12, 0.01, 0.03, 0.15, 0.83, 0.56, 0.05, 0.33, 0.47], "other_optical_frequencies_cm-1": [93, 169, 173, 186, 225], "highest_polar_longitudinal_frequency_cm-1": 241}, "ground_state": {"method": "r²SCAN", "program": "dft", "energy_above_hull_meV_per_atom": 55, "magnetic_order": "antiferromagnetic"}, "notes_on_the_results": {"notes": ["In r²SCAN the gap is under 0.3 eV, so the crystal was relaxed again in r²SCAN+U, with a U of 2.5 eV on Fe. These results are for that crystal, and the structure that is given is the one from which it began. The new cell is 2.9% larger, and its gap on the k-mesh is 1.09 eV.", "Perturbation theory here doesn't take r²SCAN with spin, so the electronic permittivity is PBEsol+U's, on the same structure. HSE06 gave no electronic permittivity. The response to a field didn't converge with the k-points of our usual mesh, and no finer one was run. So PBEsol stood in for HSE06, with a U of 3.5 eV on Fe. In our tests PBEsol+U's value was 8 to 34% above HSE06's in seven magnets, and 81% in one with a narrow gap, so it doesn't compare well with another crystal's in HSE06.", "Of the 2.55 that the ions add to the mean permittivity, 0.83 comes from the vibration at 203 cm⁻¹ (kinetic energy 53% Se and 37% In), 0.56 from that at 213 cm⁻¹ (50% Se and 49% Fe) and 0.47 from that at 223 cm⁻¹ (66% Fe and 32% Se). The lowest vibration that adds 0.1 or more is at 71 cm⁻¹ (34% Cu, 34% In and 32% Se), and adds 0.12. The polar vibrations' mean frequency, weighted by what each adds and taken over inverse squares, is 176 cm⁻¹. That leaves out those under 71 cm⁻¹, which together add only 0.02.", "The lowest optical vibration's kinetic energy is 41% Se, 28% Fe, 17% Cu and 14% In, and the highest one's 53% Se and 47% Fe.", "With so narrow a gap the electronic permittivity can be far off.", "For comparison, the crystal was relaxed again and calculated wholly in PBEsol, with a U of 3.5 eV on Fe. Against the new cell's, its volume there is 2.9% smaller. Its gap on the k-mesh is then 0.78 eV. That gives a mean electronic permittivity of 9.86 and a static one of 12.1, with the lowest vibration at 57 cm⁻¹. That relaxation, and any run in PBEsol with phonons or Berry phases, count in this record's times, but not in its values.", "A separate calculation in HSE06, on the structure that is given, and free to go on to a finer k-mesh, gave a mean electronic permittivity of 7.38."]}, "run_times": {"this_property": ["r²SCAN+U single point, 4 runs (8 atoms, spin-polarised): from 7 s (32 k-points, light settings) to 45 s (75 k-points) on 4 vCPUs (Intel Xeon), summing to 92 s.", "r²SCAN+U single point (8 atoms, 200 k-points, spin-polarised): 10 s on 16 vCPUs (AMD EPYC).", "r²SCAN+U search for the lowest filling of the orbitals, 2 runs (8 atoms, 16 k-points, spin-polarised, light settings): 6 to 57 s each on 4 vCPUs (Intel Xeon).", "r²SCAN+U relaxation (8 atoms, 75 k-points, spin-polarised, 5 steps): 35 s on 4 vCPUs (Intel Xeon Platinum 8488C).", "r²SCAN+U single point with band energies, 2 runs (8 atoms, 200 k-points, spin-polarised): 22 s (bands at 18 k-points) and 93 s (bands at 63 k-points) on 4 vCPUs (AMD EPYC).", "r²SCAN+U finite-difference Γ-point phonons with their ground state (8 atoms, 147 k-points, spin-polarised): 25 min on 4 vCPUs (Intel Xeon 6975P-C).", "r²SCAN+U single point with Berry-phase polarisation, 2 runs (8 atoms, 7×7×7 k-mesh, spin-polarised): 80 s to 2.0 min each on 16 vCPUs.", "r²SCAN+U single point with Berry-phase polarisation, 9 runs (8 atoms, 7×7×7 k-mesh, spin-polarised): 16 to 28 s each on one H100 GPU, summing to 3.4 min.", "HSE06 single point (8 atoms, 75 k-points, spin-polarised): 3.2 min on 16 vCPUs (Intel Xeon).", "HSE06 DFPT permittivity and Born charges with their ground state (8 atoms, 75 k-points, spin-polarised): 26 min on 32 vCPUs (AMD EPYC).", "PBEsol+U single point, 8 runs (8 atoms, spin-polarised): from 8 s (75 k-points) to 43 s (256 k-points) on 4 vCPUs, summing to 2.2 min.", "PBEsol+U single point (8 atoms, 200 k-points, spin-polarised): 4 s on one H100 GPU.", "PBEsol+U search for the lowest filling of the orbitals, 3 runs (8 atoms, 16 k-points, spin-polarised, light settings): 7 to 19 s each on 4 vCPUs, summing to 33 s.", "PBEsol+U single point with band energies, 4 runs (8 atoms, 200 k-points, spin-polarised): from 29 s (bands at 8 k-points) to 93 s (bands at 97 k-points) on 4 vCPUs, summing to 3.2 min.", "PBEsol+U DFPT permittivity and Born charges with their ground state, 2 runs (8 atoms, spin-polarised): 3.0 min (147 k-points, 320-point k-mesh for the field's response in a reduced basis) and 7.4 min (432 k-points, 1,008-point k-mesh for the field's response in a reduced basis) on one H100 GPU.", "PBEsol+U DFPT permittivity and Born charges with their ground state (8 atoms, 432 k-points, 1,536-point k-mesh for the field's response in a reduced basis, spin-polarised): 8.3 min on 32 vCPUs (AMD EPYC).", "PBEsol+U relaxation (8 atoms, 5×5×5 k-mesh, spin-polarised, 5 steps): 18 s on 4 vCPUs (AMD EPYC 9R05).", "PBEsol+U DFPT Γ-point phonons, permittivity and Born charges with their ground state (8 atoms, 147 k-points, 320-point k-mesh for the field's response in a reduced basis, spin-polarised): 9.8 min on 16 vCPUs (Intel Xeon).", "Together these used 25 vCPU-hours and 14 min of an H100."]}}